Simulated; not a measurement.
{"formula": "ScCrB4", "space_group": "Pbam", "property": "plasma frequency and Fermi velocity", "method": {"name": "r²SCAN", "program": "The DFT code and BoltzTraP2 26.3.1", "known_error": "In our tests on 28 metals, its plasma frequencies missed the measured ones by 13% in the median and were mostly too high, most of all in the magnets Fe and FeSn, at 1.7 and 2.6 times the measured."}, "notes": ["BoltzTraP2 interpolated the bands from 1123 irreducible k-points. The sums over the Fermi surface are at 300 K, without spin–orbit coupling. The plasma frequency is Drude's, unscreened. All electrons are taken to have one mean free path λ, which isn't calculated. Correlations that make electrons heavier are left out.", "These are the figures of the magnetic order that is given, and can change much with that order.", "The remaining notes are on the crystal's structure and ground state.", "r²SCAN can give a metal moments that are too large, or that the real one lacks, and can choose the wrong order."], "caution": "Some of these results are doubtful; see the notes after them.", "values": {"plasma_frequency_eV": 0.78, "rms_fermi_velocity_1e5_m_per_s": 2.35, "resistivity_times_mean_free_path_1e-16_ohm_m2": 195, "lowest_plasma_frequency_eV": 0.67, "highest_plasma_frequency_eV": 0.85, "resistivity_times_mean_free_path_along_best_axis_1e-16_ohm_m2": 162, "resistivity_times_mean_free_path_along_worst_axis_1e-16_ohm_m2": 261}, "structure": {"cell": {"a": 5.806, "b": 11.205, "c": 3.312}, "sites": [["Sc", "4g", 0.1259, 0.1507, 0], ["Cr", "4g", 0.1289, 0.4166, 0], ["B", "4h", 0.0217, 0.6944, 0.5], ["B", "4h", 0.1158, 0.5487, 0.5], ["B", "4h", 0.1334, 0.9682, 0.5], ["B", "4h", 0.2111, 0.8141, 0.5]], "relaxed_in": "r²SCAN", "starting_structure": "a calculated one from the Open Quantum Materials Database"}, "ground_state": {"method": "r²SCAN", "program": "dft", "energy_above_hull_meV_per_atom": 0, "magnetic_order": "antiferromagnetic"}, "notes_on_the_results": {"notes": ["The plasma frequency is 0.85 eV along b, 0.82 along c and 0.67 along a, with a root mean square of 0.78. On their own k-mesh, these sums have 0.038 states per eV and atom at the Fermi level.", "The resistivity times λ is 162 × 10⁻¹⁶ Ω m² along b, 187 along c and 261 along a, with a harmonic mean of 195.", "In this method it has few carriers, whose number rests on a slight overlap of the bands, so these figures are only rough."]}, "run_times": {"this_property": ["r²SCAN single point with band energies, 8 runs (24 atoms, 396 k-points, spin-polarised): from 44 s (bands at 78 k-points) to 92 s (bands at 320 k-points) on 16 vCPUs (AMD EPYC), summing to 10 min.", "BoltzTraP2, band interpolation and Boltzmann transport, 4 runs (24 atoms): from 4 s (12 bands, 78 irreducible k-points) to 12 s (12 bands, 1,123 irreducible k-points) on 4 vCPUs (AMD EPYC), summing to 24 s.", "Together these used 2.8 vCPU-hours."]}}